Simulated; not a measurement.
{"formula": "PbCr3S5", "space_group": "C2/m", "property": "band gap", "method": {"name": "HSE06, without phonons or spin–orbit coupling", "program": "dft", "known_error": "In our tests HSE06 left no gap in two magnets that are measured to have one of about 1 eV or more."}, "notes": ["The calculation keeps the crystal's symmetry, so it could miss a gap that needs orbitals or charges to order, or atoms to pair.", "The remaining notes are on the crystal's structure and ground state.", "Without a U, r²SCAN can turn an insulating sulfide or selenide with moments into a metal, as r²SCAN did GaV₄S₈ in our tests, though most such metals had no gap in HSE06 either.", "r²SCAN can give a metal moments that are too large, or that the real one lacks, and can choose the wrong order.", "r²SCAN's large moments on Cr made several metals' volumes over 5% too large in our tests."], "values": {"band_gap_eV": 0.0}, "structure": {"cell": {"a": 19.611, "b": 3.477, "c": 11.964, "beta": 120.97}, "sites": [["Pb", "4i", 0.2607, 0, 0.1658], ["Cr", "2a", 0, 0, 0], ["Cr", "2c", 0, 0, 0.5], ["Cr", "4i", 0.337, 0, 0.6142], ["Cr", "4i", 0.4905, 0, 0.23], ["S", "4i", 0.0769, 0, 0.3935], ["S", "4i", 0.0867, 0, 0.9108], ["S", "4i", 0.2442, 0, 0.3818], ["S", "4i", 0.424, 0, 0.35], ["S", "4i", 0.4202, 0, 0.8511]], "relaxed_in": "r²SCAN", "starting_structure": "a guess, made by putting other elements into another crystal's structure, and relaxing or resizing it with learned potentials"}, "ground_state": {"method": "r²SCAN", "program": "dft", "energy_above_hull_meV_per_atom": 8, "band_gap_eV": 0.0, "band_gap_with_spin_orbit_eV": 0.0, "magnetic_order": "ferrimagnetic"}, "notes_on_the_results": {"notes": ["Neither spin has a gap at the Fermi level in HSE06."]}, "run_times": {"this_property": ["HSE06 single point with band energies (18 atoms, 48 k-points, bands at 10 k-points, spin-polarised): 56 s on 16 vCPUs (AMD EPYC).", "HSE06 single point with band energies (18 atoms, 48 k-points, bands at 10 k-points, spin-polarised): 87 s on 32 vCPUs (Intel Xeon).", "PBEsol+U single point, 6 runs (18 atoms, 12 k-points, spin-polarised): 11 to 26 s each on 4 vCPUs (Intel Xeon), summing to 1.8 min.", "PBEsol+U search for the lowest filling of the orbitals (18 atoms, 12 k-points, spin-polarised, light settings): 54 s on 4 vCPUs (Intel Xeon).", "Together these used 72 vCPU-minutes."]}}